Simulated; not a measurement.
{"formula": "Zr6Zn23As", "space_group": "Fm-3m", "property": "orbital make-up of the electronic states", "method": {"name": "r²SCAN, with Löwdin's projections of the states", "program": "our DFT code", "known_error": "In our tests on 61 crystals, our DFT code and VASP agreed within 0.05 eV on a centre and 1 point on a share nine times in ten, but another choice of orbitals often changes a share by 10 to 60% of itself, and typically moves a centre by 0.1 eV, or by 0.3 for an early metal's d and 0.7 for a metal's p."}, "notes": ["Our DFT code projects the states on free atoms' orbitals, made orthogonal by Löwdin's method, and our own script averages over energy, so counts and shares are approximate.", "A shell's centre is the mean energy of the middle 80% of its filled states, over all its element's atoms, and its marks are the means around their 10% and 90% points. Its count includes its share of the bonds, so a formally empty shell has one too.", "In our tests against measurement (in arXiv:1505.05245 and arXiv:2007.11150), r²SCAN put the d states of Zn and Cd 1.6 to 3.2 eV too high.", "Energies are from the Fermi level, and states are counted down to −17 eV. A shell may have gaps between its marks, so its centre is a mean and needn't be a level. Weight in a distant band can pull a mark far out, and the centre too.", "Densities of states are of both spins, and are converged to about 5%, except beside narrow peaks and in dips. Those at the Fermi level are averaged over about 0.1 eV, so beside a steep edge they take in its tail."], "caution": "Some of these results are doubtful; see the notes after them.", "values": {"filled_shells": {"Zr 4d": {"electrons_per_atom": 3.8, "centre_eV": -2.35, "lower_mark_eV": -6.4, "upper_mark_eV": -0.5}, "Zn 3d": {"electrons_per_atom": 10.0, "centre_eV": -7.92, "lower_mark_eV": -8.6, "upper_mark_eV": -7.3}, "As 4s": {"electrons_per_atom": 1.5, "centre_eV": -12.19, "lower_mark_eV": -12.3, "upper_mark_eV": -9.4}, "As 4p": {"electrons_per_atom": 3.7, "centre_eV": -4.22, "lower_mark_eV": -5.6, "upper_mark_eV": -2.6}}, "states_at_the_fermi_level_per_eV_per_atom": 0.4, "mean_states_per_eV_per_atom_in_ranges_from_the_fermi_level": {"−1.5 to 0 eV": 0.33, "−0.3 to 0 eV": 0.21, "0 to 0.3 eV": 0.4, "0 to 1.5 eV": 0.4}, "shares_at_the_fermi_level_percent": {"Zr 4d": 53, "Zn 3d": 2, "the rest": 43}, "states_at_the_fermi_level_per_eV_per_atom_of_its_element": {"Zr 4d": 1.06, "Zn 3d": 0.012, "As 4s": 0.038, "As 4p": 0.05}}, "structure": {"cell": {"a": 12.286}, "sites": [["Zr", "24e", 0.2872, 0, 0], ["Zn", "4a", 0, 0, 0], ["Zn", "24d", 0, 0.25, 0.25], ["Zn", "32f", 0.1231, 0.1231, 0.1231], ["Zn", "32f", 0.3326, 0.3326, 0.3326], ["As", "4b", 0.5, 0.5, 0.5]], "relaxed_in": "r²SCAN", "starting_structure": "a guess, made by putting other elements into another crystal's structure, and relaxing or resizing it with learned potentials"}, "ground_state": {"method": "r²SCAN", "program": "our DFT code", "energy_above_hull_meV_per_atom": 0, "magnetic_order": "none"}, "notes_on_the_results": {"notes": ["Within 1.5 eV of the Fermi level the density of states, per eV and atom and averaged over about 0.1 eV, is highest (0.61) at +0.95 eV. It stays above half of that from −0.08 to +1.13 eV. Within 1.5 eV of the Fermi level it is lowest (0.16) at −0.20 eV.", "The rest of the states lies in shells that aren't named, such as most elements' outer s, or in no orbital, as between the atoms. At the Fermi level it is so large that the named shells are a poor description. Most metals' empty p shells aren't projected on, so their neighbours' counts and shares take in part of that weight."]}, "run_times": {"this_property": ["Our DFT code, r²SCAN single point with density of states (30 atoms, 5×5×5 k-mesh, 10×10×10 k-mesh for the density of states): 48 s on 16 vCPUs (Intel Xeon)."]}}